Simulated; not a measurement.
{"formula": "Ni8Ga2P", "space_group": "Immm", "property": "electric field gradients and quadrupole couplings", "method": {"name": "r²SCAN", "program": "our DFT code", "known_error": "In our tests on 74 crystals, 83 quadrupole couplings of various elements lay typically 10% from the measured ones, and within 25% four times in five, though small ones can be far off."}, "notes": ["The gradients are for atoms at rest. Vzz is the tensor's principal value of largest size. A coupling is the size of eQVzz/h, for the isotope's tabulated quadrupole moment Q (Stone, IAEA, INDC(NDS)-0833, 2021). A site's number counts its element's sites in the structure's order."], "caution": "Some of these results are doubtful; see the notes after them.", "values": {"sites": {"Ni1": {"Vzz_1e21_V_per_m2": -1.42, "asymmetry": 0.89, "isotope": "61Ni", "quadrupole_coupling_size_MHz": 5.55, "highest_NQR_line_MHz": 3.12}, "Ni2": {"Vzz_1e21_V_per_m2": 1.53, "asymmetry": 0.6, "isotope": "61Ni", "quadrupole_coupling_size_MHz": 6.0, "highest_NQR_line_MHz": 3.17}, "Ni3": {"Vzz_1e21_V_per_m2": 1.66, "asymmetry": 0.06, "isotope": "61Ni", "quadrupole_coupling_size_MHz": 6.49, "highest_NQR_line_MHz": 3.25}, "Ga": {"Vzz_1e21_V_per_m2": -2.2, "asymmetry": 0.08, "Vzz_axis": "along a", "isotope": "69Ga", "quadrupole_coupling_size_MHz": 9.08, "highest_NQR_line_MHz": 4.55}, "P": {"Vzz_1e21_V_per_m2": 5.4, "asymmetry": 0.11}}}, "structure": {"cell": {"a": 4.01, "b": 5.108, "c": 12.089}, "sites": [["Ni", "4g", 0, 0.2476, 0], ["Ni", "4i", 0, 0, 0.1825], ["Ni", "8l", 0, 0.244, 0.361], ["Ga", "4j", 0.5, 0, 0.3171], ["P", "2b", 0, 0.5, 0.5]], "relaxed_in": "r²SCAN", "starting_structure": "a calculated one from the Alexandria database"}, "ground_state": {"method": "r²SCAN", "program": "our DFT code", "energy_above_hull_meV_per_atom": 79, "magnetic_order": "none"}, "notes_on_the_results": {"notes": ["By Löwdin's projections, Ga's p orbital along the axis of Vzz holds 0.94 electrons, and the two across it 0.92 each on average. These counts move charge from anions to cations, so they compare only between sites with like neighbours, and to about 0.03 electron. In our tests an imbalance of under 0.2 electron followed the gradient poorly.", "The gradient at Ni1, Ni2 and Ni3 is less sure than the known error says. In our repeats of gradients over 0.3 × 10²¹ V/m² that passed our other checks, our DFT code's and VASP's sizes differed by over a quarter at 17 of 48 sites of Ni and 12 of 44 of Ir, against 4% of all others.", "At Ni1, Ni2, Ni3 and P, a coarser mesh of k-points may change the gradient by up to a quarter, or by 0.04 × 10²¹ V/m² where it is small.", "Where the asymmetry is near 1, Vzz's sign and axis say little."]}, "run_times": {"this_property": ["Our DFT code, r²SCAN single point with electric field gradients (11 atoms, 1,536 k-points): 14 s on 16 vCPUs (AMD EPYC).", "Our DFT code, r²SCAN single point with electric field gradients (11 atoms, 768 k-points): 65 s on 4 vCPUs (Intel Xeon).", "Our DFT code, r²SCAN single point (11 atoms, 768 k-points): 52 s on 4 vCPUs (AMD EPYC).", "Together these used 12 vCPU-minutes."]}}